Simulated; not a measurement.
{"formula": "Zn2SiO4", "space_group": "I-42d", "property": "point defect", "of": {"defect": "F on O's site"}, "method": {"name": "HSE06 supercell at one k-point, with the atoms held where r²SCAN left them after a search in PBEsol, and corrected for its size", "program": "VASP 6.6.1, with our DFT code for the band gap and the permittivities, and pydefect 0.10.1 for the correction", "known_error": "Twenty donors' levels were 0.13 eV from measured ones on average, but the eight deeper than 0.1 eV were 0.3 off and the worst 1.2."}, "notes": ["Charges from +1 to −1 were calculated, in a supercell of 56 atoms whose images lie 9.5 Å apart. There, at one mean-value k-point, away from Γ, VASP relaxed nine defect structures with PBEsol, and then, with r²SCAN, the best at each charge that the defect held. A relaxation stops, often at its first step in the second functional, once it is predicted to gain under 4 meV more in the first or 8 meV in the second, and that gain is counted. One that runs out of steps may have up to 50 meV left. The size correction (after Kumagai and Oba) uses a static permittivity of 8.8 to 9.0 by axis.", "Only the nearest neighbours are listed, so longer bonds may be left out.", "The remaining notes are on the crystal's structure and ground state.", "The measured crystal that matches it was made under high pressure, and may be only metastable at normal pressure.", "A real form can lie above another if it is made at high pressure or temperature. DFT can also misrank two forms, as r²SCAN puts rutile above anatase, and hcp Co above bcc.", "The gap in r²SCAN is typically 20 to 30% too narrow, by our tests."], "caution": "Some of these results are doubtful; see the notes after them.", "structure": {"cell": {"a": 7.013, "c": 6.441}, "sites": [["Zn", "8d", 0.3438, 0.25, 0.125], ["Si", "4a", 0, 0, 0], ["O", "16e", 0.0151, 0.693, 0.3921]], "relaxed_in": "r²SCAN", "starting_structure": "a measured one from the Crystallography Open Database"}, "values": {"host_band_gap_eV": 4.74, "stable_charges": [1, 0], "transition_levels": [{"charges": "+1/0", "above_valence_band_eV": 4.67, "below_conduction_band_eV": 0.06, "kind": "shallow donor"}]}, "ground_state": {"method": "r²SCAN", "program": "our DFT code", "energy_above_hull_meV_per_atom": 16, "magnetic_order": "none"}, "notes_on_the_results": {"notes": ["VASP then ran HSE06 on two of the defect's structures and on the perfect cell, with the atoms held. Those are the states that were stable in r²SCAN or might become so, and the hybrid hasn't tested any other charge. The valence-band top is the perfect cell's highest level, moved by r²SCAN's step from its k-point to the true top, and the gap of 4.7 eV is HSE06's by our DFT code.", "As the Fermi level rises through the gap, the defect's charge goes from +1 to 0. (+1/0) is shallow: no deeper state of its electron was found, and a hydrogen-like model with a calculated band mass of 0.36 free-electron masses binds it by roughly 0.061 eV. No negative state was found to be stable in the gap (though the crossing (+1/−1) lies only 0.02 eV inside the conduction band).", "Counting from the valence-band top, the study from r²SCAN's energies, in the same gap, has (+1/−1) at 4.65 eV.", "At a charge of +1, it has 1 Si at 1.68 Å, where O had 1 Si at 1.64 Å and 2 Zn at 1.96 Å (of which 2 Zn are now 2.29 to 2.33 Å away).", "At a charge of −1 the extra electrons spread widely from each of the search's usual starting structures that settled in PBEsol, whose conduction band lies too low. So four distorted starting structures were relaxed again at a k-point where that band lies 1.07 eV higher. The lowest structure that kept those electrons localised was relaxed in r²SCAN at the usual k-point, and kept them there too.", "A shallow level's depth isn't the hybrid's own, since the model takes its mass and permittivity from the study in r²SCAN. HSE06 often makes so wide a gap too narrow, by a few tenths of an eV or, in the widest, by over 2 eV, so levels may lie further from one edge or both than is given, and one just inside the true gap may be missed.", "The remaining notes are on the crystal's structure and ground state.", "The crystal lies 16 meV per atom above another structure of this formula, a measured one (COD 9007627) in space group R-3."]}, "run_times": {"this_property": ["Our DFT code, r²SCAN single point (14 atoms, 4×4×4 k-mesh): 8 s on 4 vCPUs (AMD EPYC).", "Our DFT code, HSE06 single point with band energies (14 atoms, 32 k-points, bands at 1 k-point): 18 s on 16 vCPUs (AMD EPYC).", "Our DFT code, r²SCAN single point with band energies (14 atoms, 5×5×5 k-mesh, bands at 4 k-points): 11 s on 4 vCPUs (AMD EPYC).", "Our DFT code, r²SCAN DFPT Γ-point phonons, permittivity and Born charges with their ground state (14 atoms, 4×4×4 k-mesh, further k-points of its own for the field's response): 22 s on 16 vCPUs (AMD EPYC).", "pydefect, finite-size charge corrections, 11 runs: 2 to 3 s each on 4 vCPUs, summing to 26 s.", "Its runs, timed or not, include those on the perfect crystal, and the semilocal search for the defect's structures."]}}